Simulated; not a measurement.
{"formula": "Ca2Rh5Ga4", "space_group": "Fmmm", "property": "plasma frequency and Fermi velocity", "method": {"name": "r²SCAN", "program": "The DFT code and BoltzTraP2 26.3.1", "known_error": "In our tests on 28 metals, its plasma frequencies missed the measured ones by 13% in the median and were mostly too high, most of all in the magnets Fe and FeSn, at 1.7 and 2.6 times the measured."}, "notes": ["BoltzTraP2 interpolated the bands from 3348 irreducible k-points. The sums over the Fermi surface are at 300 K, without spin–orbit coupling. The plasma frequency is Drude's, unscreened. All electrons are taken to have one mean free path λ, which isn't calculated. Correlations that make electrons heavier are left out."], "structure": {"cell": {"a": 5.757, "b": 9.699, "c": 14.327}, "sites": [["Ca", "8i", 0, 0, 0.3734], ["Rh", "4a", 0, 0, 0], ["Rh", "8e", 0.25, 0.25, 0], ["Rh", "8f", 0.25, 0.25, 0.25], ["Ga", "16m", 0, 0.1581, 0.1309]], "relaxed_in": "r²SCAN", "starting_structure": "a calculated one from the Alexandria database"}, "values": {"plasma_frequency_eV": 2.98, "rms_fermi_velocity_1e5_m_per_s": 3.31, "resistivity_times_mean_free_path_1e-16_ohm_m2": 20.9, "lowest_plasma_frequency_eV": 2.09, "highest_plasma_frequency_eV": 3.99, "resistivity_times_mean_free_path_along_best_axis_1e-16_ohm_m2": 13.2, "resistivity_times_mean_free_path_along_worst_axis_1e-16_ohm_m2": 34.0}, "ground_state": {"method": "r²SCAN", "program": "dft", "energy_above_hull_meV_per_atom": 54, "magnetic_order": "none"}, "notes_on_the_results": {"notes": ["The plasma frequency is 3.99 eV along c, 2.54 along a and 2.09 along b, with a root mean square of 2.98. On their own k-mesh, these sums have 0.57 states per eV and atom at the Fermi level.", "The resistivity times λ is 13.2 × 10⁻¹⁶ Ω m² along c, 26.2 along a and 34.0 along b, with a harmonic mean of 20.9."]}, "run_times": {"this_property": ["r²SCAN single point with band energies, 11 runs (11 atoms, 245 k-points): from 10 s (bands at 79 k-points) to 41 s (bands at 1,240 k-points) on 16 vCPUs, summing to 4.6 min.", "BoltzTraP2, band interpolation and Boltzmann transport, 4 runs (11 atoms, 5 bands): from 5 s (79 irreducible k-points) to 12 s (1,240 irreducible k-points) on 4 vCPUs (AMD EPYC), summing to 28 s.", "BoltzTraP2, band interpolation and Boltzmann transport (11 atoms, 5 bands, 3,348 irreducible k-points): 33 s on 32 vCPUs (AMD EPYC).", "Together these used 93 vCPU-minutes."]}}